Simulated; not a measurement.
{"reaction": "SiMe3(StBu) → SiMe3 + StBu", "what": "Loss of StBu from (tert-butanethiolato)trimethylsilane as a radical, in the gas", "ligands": {"Me": "methyl", "StBu": "tert-butanethiolato"}, "about": "Each species is calculated as one uncharged molecule in vacuum, in its lowest form found, whatever its form in a real solid, liquid or vapour. Molecules are chosen to fill series, and some have never been made.", "series": ["Loss of StBu from MMe3(StBu) as a radical, in the gas", "Loss of X from SiMe3X as a radical, in the gas", "Loss of StBu from Si(StBu)Z3 as a radical, in the gas"], "method": {"program": "The DFT code, in Gaussian basis sets, with all electrons and scalar relativity (X2C).", "structures": "Shapes, conformers and spins were searched with the learned potential OrbMol-v2. The lowest few of each spin were then relaxed in PBE0-D3(BJ), which also gave the harmonic vibrations. That used x2c-TZVPPall on C and H, and the energies' basis on other atoms.", "energies": "Single points on those structures, each with a search for lower electronic states, in x2c-TZVPPall (quadruple zeta from K on) with added diffuse functions, and with no counterpoise correction. Open shells are unrestricted, and so is a singlet where that lowers it. Each species has the spin that is lowest in ωB97M-V, which is the main method. ωB97M(2) is a double hybrid.", "CCSD(T)": "On restricted Hartree–Fock orbitals, in x2c-TZVPPall, plus MP2's change on going to x2c-QZVPPall with added diffuse functions. Hf to Hg instead have cc-pwCVTZ-PP and cc-pwCVQZ-PP, with core potentials. The valence is correlated, with any shells just under it, and the rest is frozen. It isn't extrapolated to a complete basis.", "thermal_terms": "An ideal gas at 1 bar, of rigid rotors with PBE0-D3(BJ)'s unscaled harmonic vibrations. The entropy of modes under about 100 cm⁻¹ is damped by Grimme's formula. Only one conformer counts, so entropies and free energies of floppy molecules are rough. All the methods share these terms, and the spin–orbit shift.", "charges_and_bond_orders": "Intrinsic charges and spin populations come from the DFT code's own form of intrinsic atomic orbitals, and bond orders are Wiberg–Mayer indices in similar orbitals.", "spin_orbit_coupling": "Only degenerate radicals' first-order lowering is counted, from their PBE0 orbitals, or for a free atom from the DFT code's built-in PBE atom."}, "check_against_measurements": "This reaction counts as unchecked, as the check had too few cases like it. On 36 measured main-group bond enthalpies (nearly all to H, halogens or alkyls, and none of them to Ga or In), ωB97M-V is off by a mean of 10 kJ/mol (3.1%), and passes the marks that were set beforehand.", "check_of_the_search": "Of 139 random reactions that were searched again, with 2.5 times the effort and other random starts, 0 of 263 species and 2 of 32 saddles came out over 4 kJ/mol lower. The largest fall in a barrier was 41 kJ/mol (13%). The reaction enthalpies moved by a mean of 0.1 kJ/mol (0.04%). That leaves out 1 whose repeat hadn't ended.", "products_less_reactants": {"enthalpy_at_298_K_kJ_per_mol": {"ωB97M-V": 381.1, "PBE0-D3(BJ)": 361.7, "r²SCAN-D4": 353.6, "ωB97M(2)": 377.8, "CCSD(T)": 372.0}, "agreement": "The 5 values agree on its sign. They span 27 kJ/mol, or 7% of ωB97M-V's.", "its_parts_kJ_per_mol": {"ωB97M-V electronic energy": 392.6, "spin–orbit shift": -2.2, "PBE0-D3(BJ) zero-point energy": -11.2, "heating to 298 K": 2.0}, "PBE0-D3(BJ)_entropy_at_298_K_J_per_mol_K": 182, "ωB97M-V_Gibbs_energy_at_1_bar_kJ_per_mol": {"298 K": 327, "500 K": 288, "700 K": 250}, "D3(BJ)_dispersion's_part_of_PBE0's_value_kJ_per_mol": 20.6}, "the_broken_bond_in_PBE0-D3(BJ)": {"ligand": "StBu", "distances_Å": {"Si–S": 2.149}, "bond_order": 0.95, "relaxed_force_constant_N_per_m": 223, "ligand's_intrinsic_charge_e": -0.23, "ligand's_Bader_charge_e": -0.71, "electronic_energy_to_part_the_unrelaxed_fragments_kJ_per_mol": 374, "their_relaxation_afterwards_kJ_per_mol": {"the rest": -1, "the ligand": -2}}, "ceilings_on_the_rate": {"method": "A rough ceiling, as no path was searched: the equilibrium constant, times the rate at which the two products would rejoin if every collision of hard spheres 5 Å across did so, and at most kT/h. A barrier to rejoining, a change of spin or the need to line up makes the real rate lower, perhaps by powers of ten. It's the forward rate alone, in the high-pressure limit, so a small molecule at a reactor's pressure can be far slower, and a surface far faster. The rates aren't checked against measurements, and an error of 10 kJ/mol changes one 8-fold at 300 °C. The methods share their entropies, whose error can be tenfold too, and isn't in the spread.", "200 °C": {"log10_of_the_rate_per_s": {"ωB97M-V": -22.6, "PBE0-D3(BJ)": -20.5, "r²SCAN-D4": -19.6, "ωB97M(2)": -22.2, "CCSD(T)": -21.6}, "spread_across_methods_in_powers_of_ten": 3.0, "in_ωB97M-V": {"set_by": "the products' parting", "ΔH_kJ_per_mol": 380, "log10_of_the_prefactor_of_exp(−ΔH/RT)_per_s": 19.3}}, "300 °C": {"log10_of_the_rate_per_s": {"ωB97M-V": -15.3, "PBE0-D3(BJ)": -13.5, "r²SCAN-D4": -12.8, "ωB97M(2)": -15.0, "CCSD(T)": -14.4}, "spread_across_methods_in_powers_of_ten": 2.5, "in_ωB97M-V": {"set_by": "the products' parting", "ΔH_kJ_per_mol": 379, "log10_of_the_prefactor_of_exp(−ΔH/RT)_per_s": 19.2}}, "400 °C": {"log10_of_the_rate_per_s": {"ωB97M-V": -10.1, "PBE0-D3(BJ)": -8.6, "r²SCAN-D4": -8.0, "ωB97M(2)": -9.8, "CCSD(T)": -9.4}, "spread_across_methods_in_powers_of_ten": 2.1, "in_ωB97M-V": {"set_by": "the products' parting", "ΔH_kJ_per_mol": 377, "log10_of_the_prefactor_of_exp(−ΔH/RT)_per_s": 19.2}}}, "species": [{"species": "SiMe3(StBu)", "name": "(tert-butanethiolato)trimethylsilane", "formula": "C7H18SSi", "spin": "singlet", "starts_relaxed": {"by the learned potential": 32, "by DFT, until clearly higher": 2}, "in_PBE0-D3(BJ)": {"bonds_to_the_centre": [{"ligand": "Me", "count": 3, "distances_Å": {"Si–C": 1.873}, "bond_order": 0.88, "relaxed_force_constant_N_per_m": 280, "ligand's_intrinsic_charge_e": -0.29}, {"ligand": "StBu", "count": 1, "distances_Å": {"Si–S": 2.149}, "bond_order": 0.95, "relaxed_force_constant_N_per_m": 223, "ligand's_intrinsic_charge_e": -0.23}], "angles_degrees": {"C–Si–C": [109, 110], "C–Si–S": [102, 113, 114]}, "centre's_charge_e": {"intrinsic": 1.08, "Bader": 2.8}, "dipole_moment_D": 1.63, "highest_filled_level_eV": -6.49, "orbital_gap_eV": 6.21, "zero_point_energy_kJ_per_mol": 617.3, "entropy_at_298_K_J_per_mol_K": 485, "strongest_harmonic_infrared_bands_[cm⁻¹,km/mol]": [[860, 330], [1191, 54], [1270, 78], [3042, 89], [3121, 58]], "atoms_Å": "Si 0.000 0.000 0.000; C -1.639 -0.775 -0.471; H -2.140 -1.242 0.378; H -2.314 -0.035 -0.903; H -1.465 -1.554 -1.219; C 1.112 -1.303 0.758; H 0.670 -1.766 1.640; H 2.067 -0.864 1.049; H 1.308 -2.092 0.027; C 0.831 0.704 -1.520; H 1.767 1.203 -1.260; H 0.188 1.430 -2.020; H 1.061 -0.096 -2.228; C -2.776 1.456 2.197; C -1.327 1.377 2.656; C -1.044 2.480 3.668; C -1.033 0.022 3.277; S -0.197 1.746 1.237; H -3.003 0.689 1.457; H -3.444 1.313 3.052; H -2.989 2.429 1.753; H -1.213 3.466 3.232; H -1.711 2.369 4.528; H -0.014 2.434 4.021; H -1.648 -0.112 4.171; H -1.268 -0.794 2.591; H 0.016 -0.060 3.566"}}, {"species": "SiMe3", "name": "trimethylsilicon", "formula": "C3H9Si", "spin": "doublet", "⟨S²⟩_in_ωB97M-V": 0.751, "starts_relaxed": {"by the learned potential": 16, "by DFT, until clearly higher": 1}, "in_PBE0-D3(BJ)": {"bonds_to_the_centre": [{"ligand": "Me", "count": 3, "distances_Å": {"Si–C": 1.879}, "bond_order": 0.93, "relaxed_force_constant_N_per_m": 273, "ligand's_intrinsic_charge_e": -0.28}], "angles_degrees": {"C–Si–C": [110]}, "centre's_charge_e": {"intrinsic": 0.85, "Bader": 2.1}, "centre's_intrinsic_spin_population": 0.89, "dipole_moment_D": 0.73, "highest_filled_level_eV": -5.2, "orbital_gap_eV": 3.71, "zero_point_energy_kJ_per_mol": 287.4, "entropy_at_298_K_J_per_mol_K": 337, "strongest_harmonic_infrared_bands_[cm⁻¹,km/mol]": [[725, 30], [860, 192], [1261, 46], [3029, 30], [3112, 22]], "atoms_Å": "Si 0.000 0.000 0.000; C 0.054 0.152 1.872; H -0.564 -0.611 2.349; H 1.072 0.048 2.250; H -0.323 1.133 2.182; C 1.090 1.308 -0.794; H 0.731 2.309 -0.529; H 1.080 1.225 -1.882; H 2.124 1.222 -0.457; C -1.767 0.159 -0.618; H -2.412 -0.603 -0.177; H -2.173 1.140 -0.350; H -1.819 0.059 -1.704"}}, {"species": "StBu", "name": "tert-butanethiyl radical", "formula": "C4H9S", "smiles": "CC(C)(C)[S]", "spin": "doublet", "⟨S²⟩_in_ωB97M-V": 0.753}], "run_times": ["search over shapes, conformers and spins, with the learned potential OrbMol-v2, 3 runs (13 to 27 atoms): 17 to 123 s each on 4 vCPUs (AMD EPYC).", "PBE0-D3(BJ) relaxations and vibrations, in the DFT code (27 atoms): 365 s on 8 vCPUs (Intel Xeon).", "single points in four functionals, with PBE0's charges and bond orders, in the DFT code (27 atoms): 134 s on 8 vCPUs (AMD EPYC).", "PBE0-D3(BJ) relaxations and vibrations, in the DFT code, 2 runs (13 to 14 atoms): 30 to 130 s each on 4 vCPUs (AMD EPYC).", "single points in four functionals, with PBE0's charges and bond orders, in the DFT code, 2 runs (13 to 14 atoms): 47 to 138 s each on 4 vCPUs (AMD EPYC).", "CCSD(T) in a triple-zeta basis, and MP2 in a quadruple-zeta one, in the DFT code (27 atoms): 553 s on 32 vCPUs (AMD EPYC).", "CCSD(T) in a triple-zeta basis, and MP2 in a quadruple-zeta one, in the DFT code, 2 runs (13 to 14 atoms): 43 to 287 s each on 16 vCPUs (AMD EPYC).", "PBE0-D3(BJ) single points of the two unrelaxed fragments, in the DFT code (14 atoms): 9 s on 8 vCPUs (AMD EPYC)."]}